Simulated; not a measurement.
{"series": "H that leaves one passivated site, to end on a nearby anion (at H95, a dangling bond on Si, backed by three N) in a stack of SiO₂ on Si₃N₄, by the charge", "what_changes": "the charge", "about": "These values are gathered from the members' own records, and the series may have further members that aren't given here. A pair of members is compared in the methods that have both. The methods disagree on it if two put it in opposite orders, each by more than any stated margin, and it's otherwise too close to tell if one is within that margin. Signs are counted likewise. A percentage is null where the mean size is within the margin. Agreement between methods doesn't show that they're right.", "quantities": [{"quantity": "the reverse barrier, in eV", "methods_and_checks": [{"for": ["no added charge"], "about": "Plane-wave PAW DFT, with waves that fade out about a cutoff of 510 eV and end at 561, the one k-point (¼, ¼, ¼) and 0.01 eV of Gaussian smearing. A learned potential proposed each route, and r²SCAN and HSE06 each relaxed its ends and its elastic band, unless a member's note says otherwise. The other hybrids are single points on HSE06's path, and the other functionals on r²SCAN's. Each member has its own lowest route, so the partner atoms can differ, as well as what the series changes. A route has a start and an end. Each is this route's own local minimum, with the reactants or the products side by side, and their lowest form can lie well under it. Against 10 measured activation energies of H₂'s reaction with dangling bonds and of the H's loss, with zero-point terms, HSE06 was 0.35 eV off on average (16% of their size). That missed our marks, but beat predicting no change between like cases. The others' mean misses were: HISS 0.36 eV (17%), r²SCAN 0.39 eV (18%). At the Si and Ge of a channel, its barriers counted from H₂ in the gas were on average 0.33 eV too low (21%), and its energies to free an H atom 0.48 eV too high (18%). Some of the measured barriers count from H₂ dissolved in the oxide, which could move that first error by 0.1 eV (6%) either way. Those are all in Si, SiGe, SiC or SiO₂, and no other material's, passivant's or step's energy was checked."}, {"for": ["+1"], "about": "Plane-wave PAW DFT, with waves that fade out about a cutoff of 510 eV and end at 561, the one k-point (¼, ¼, ¼) and 0.01 eV of Gaussian smearing. A learned potential proposed each route, and r²SCAN and HSE06 each relaxed its ends and its elastic band, unless a member's note says otherwise. The other hybrids are single points on HSE06's path, and the other functionals on r²SCAN's. Each member has its own lowest route, so the partner atoms can differ, as well as what the series changes. A route has a start and an end. Each is this route's own local minimum, with the reactants or the products side by side, and their lowest form can lie well under it. Against 10 measured activation energies of H₂'s reaction with dangling bonds and of the H's loss, with zero-point terms, HSE06 was 0.35 eV off on average (16% of their size). That missed our marks, but beat predicting no change between like cases. The others' mean misses were: HISS 0.36 eV (17%), r²SCAN 0.39 eV (18%). At the Si and Ge of a channel, its barriers counted from H₂ in the gas were on average 0.33 eV too low (21%), and its energies to free an H atom 0.48 eV too high (18%). Some of the measured barriers count from H₂ dissolved in the oxide, which could move that first error by 0.1 eV (6%) either way. Those are all in Si, SiGe, SiC or SiO₂, and no other material's, passivant's or step's energy was checked. For SiO₂ on Si₃N₄, the HSE06 barrier for holes from amorphous Si₃N₄ into amorphous SiO₂, as a mean over its interfaces, is 0.28 eV (11%) under one laboratory's measurement. At the nitride's K centre (a dangling bond on Si with three N behind it), HSE06 had the neutral's spin on that Si, as measured, at 6 of 6 sites, and the measured negative U at 2 of 6 sites (with no value at 1). The mean of its two levels was 1.22 eV too low (27% of the gap). This is no independent check. "}], "members": [{"member": "no added charge", "note": "It breaks Si94–H265. It forms N33–H265. In r²SCAN another route's end, with the products placed otherwise, lies 0.18 eV under this one's, so the barrier from there is that much higher.", "HSE06": 1.48, "HISS": 1.61, "r²SCAN": 1.35, "RPBE": 1.31}, {"member": "+1", "note": "It breaks Si94–H265. It forms O196–H265. In HSE06 an atom over 5 Å away moves by over 0.4 Å between the ends, so the energies may include a change in the stack itself.", "HSE06": 0.73, "HISS": 0.96, "r²SCAN": 0.47}], "agreement": {"margin": 0.05, "all methods": {"on_each_member's_sign": {"agree": 2, "disagree": 0}, "on_each_pair's_order": {"agree": 1, "disagree": 0}}, "HISS against HSE06": {"on_each_member's_sign": {"agree": 2, "disagree": 0}, "on_each_pair's_order": {"agree": 1, "disagree": 0}, "mean_difference": 0.18, "mean_absolute_difference_as_percent_of_the_mean_size": 16.3, "mean_absolute_difference_in_changes_between_members_as_percent_of_their_mean_size": 13.3}, "r²SCAN against HSE06": {"on_each_member's_sign": {"agree": 2, "disagree": 0}, "on_each_pair's_order": {"agree": 1, "disagree": 0}, "mean_difference": -0.195, "mean_absolute_difference_as_percent_of_the_mean_size": 17.6, "mean_absolute_difference_in_changes_between_members_as_percent_of_their_mean_size": 17.3}}}, {"quantity": "the top's height over the separated reactants, with the site neutral, any molecule in the gas and any carrier at the band edge of amorphous Si₃N₄, in eV", "methods_and_checks": [{"for": ["no added charge"], "about": "Plane-wave PAW DFT, with waves that fade out about a cutoff of 510 eV and end at 561, the one k-point (¼, ¼, ¼) and 0.01 eV of Gaussian smearing. A learned potential proposed each route, and r²SCAN and HSE06 each relaxed its ends and its elastic band, unless a member's note says otherwise. The other hybrids are single points on HSE06's path, and the other functionals on r²SCAN's. Each member has its own lowest route, so the partner atoms can differ, as well as what the series changes. A route has a start and an end. Each is this route's own local minimum, with the reactants or the products side by side, and their lowest form can lie well under it. Against 10 measured activation energies of H₂'s reaction with dangling bonds and of the H's loss, with zero-point terms, HSE06 was 0.35 eV off on average (16% of their size). That missed our marks, but beat predicting no change between like cases. The others' mean misses were: HISS 0.36 eV (17%), r²SCAN 0.39 eV (18%). At the Si and Ge of a channel, its barriers counted from H₂ in the gas were on average 0.33 eV too low (21%), and its energies to free an H atom 0.48 eV too high (18%). Some of the measured barriers count from H₂ dissolved in the oxide, which could move that first error by 0.1 eV (6%) either way. Those are all in Si, SiGe, SiC or SiO₂, and no other material's, passivant's or step's energy was checked."}, {"for": ["+1"], "about": "Plane-wave PAW DFT, with waves that fade out about a cutoff of 510 eV and end at 561, the one k-point (¼, ¼, ¼) and 0.01 eV of Gaussian smearing. A learned potential proposed each route, and r²SCAN and HSE06 each relaxed its ends and its elastic band, unless a member's note says otherwise. The other hybrids are single points on HSE06's path, and the other functionals on r²SCAN's. Each member has its own lowest route, so the partner atoms can differ, as well as what the series changes. A route has a start and an end. Each is this route's own local minimum, with the reactants or the products side by side, and their lowest form can lie well under it. Against 10 measured activation energies of H₂'s reaction with dangling bonds and of the H's loss, with zero-point terms, HSE06 was 0.35 eV off on average (16% of their size). That missed our marks, but beat predicting no change between like cases. The others' mean misses were: HISS 0.36 eV (17%), r²SCAN 0.39 eV (18%). At the Si and Ge of a channel, its barriers counted from H₂ in the gas were on average 0.33 eV too low (21%), and its energies to free an H atom 0.48 eV too high (18%). Some of the measured barriers count from H₂ dissolved in the oxide, which could move that first error by 0.1 eV (6%) either way. Those are all in Si, SiGe, SiC or SiO₂, and no other material's, passivant's or step's energy was checked. For SiO₂ on Si₃N₄, the HSE06 barrier for holes from amorphous Si₃N₄ into amorphous SiO₂, as a mean over its interfaces, is 0.28 eV (11%) under one laboratory's measurement. At the nitride's K centre (a dangling bond on Si with three N behind it), HSE06 had the neutral's spin on that Si, as measured, at 6 of 6 sites, and the measured negative U at 2 of 6 sites (with no value at 1). The mean of its two levels was 1.22 eV too low (27% of the gap). This is no independent check. "}], "members": [{"member": "no added charge", "note": "It breaks Si94–H265. It forms N33–H265. In r²SCAN another route's end, with the products placed otherwise, lies 0.18 eV under this one's, so the barrier from there is that much higher.", "HSE06": 3.36, "HISS": 3.64, "r²SCAN": 3.31, "RPBE": 3.1}, {"member": "+1", "note": "It breaks Si94–H265. It forms O196–H265. In HSE06 an atom over 5 Å away moves by over 0.4 Å between the ends, so the energies may include a change in the stack itself.", "HSE06": 1.96, "HISS": 1.82, "r²SCAN": 2.33}], "agreement": {"margin": 0.05, "all methods": {"on_each_member's_sign": {"agree": 2, "disagree": 0}, "on_each_pair's_order": {"agree": 1, "disagree": 0}}, "HISS against HSE06": {"on_each_member's_sign": {"agree": 2, "disagree": 0}, "on_each_pair's_order": {"agree": 1, "disagree": 0}, "mean_difference": 0.07, "mean_absolute_difference_as_percent_of_the_mean_size": 7.9, "mean_absolute_difference_in_changes_between_members_as_percent_of_their_mean_size": 30.0}, "r²SCAN against HSE06": {"on_each_member's_sign": {"agree": 2, "disagree": 0}, "on_each_pair's_order": {"agree": 1, "disagree": 0}, "mean_difference": 0.16, "mean_absolute_difference_as_percent_of_the_mean_size": 7.9, "mean_absolute_difference_in_changes_between_members_as_percent_of_their_mean_size": 30.0}}}]}